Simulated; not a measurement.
{"formula": "SnGe3Te4", "space_group": "R3m", "property": "phonon-limited carrier mobility", "of": {"carriers": "holes"}, "method": {"name": "An attempt at the Boltzmann equation with all phonons and electron–phonon matrix elements in PBEsol at the structure given", "program": "ABINIT 10.8.3"}, "notes": ["The remaining notes are on the crystal's structure and ground state.", "The ground state's two gaps alone don't show whether spin–orbit coupling has inverted the bands."], "caution": "Some of these results are doubtful; see the notes after them.", "structure": {"cell": {"a": 8.494, "c": 11.069}, "sites": [["Sn", "3a", 0, 0, 0], ["Ge", "9b", 0.1666, 0.8334, 0.315], ["Te", "3a", 0, 0, 0.5189], ["Te", "9b", 0.1694, 0.8306, 0.8517]], "relaxed_in": "r²SCAN+rVV10", "starting_structure": "an ordered model of a disordered alloy, made by putting other elements into a structure from the Materials Project or the Crystallography Open Database and relaxing it with the learned potential PET-OMat"}, "values": {"drift_mobility_300K_cm2_per_V_s": null}, "ground_state": {"method": "r²SCAN+rVV10", "program": "our DFT code", "energy_above_hull_meV_per_atom": 38, "magnetic_order": "none"}, "notes_on_the_results": {"notes": ["No value is given, since we calculate the scattering in PBEsol, in which this crystal's valence and conduction bands overlap or lie under 0.1 eV apart, or else meet once spin–orbit coupling is added.", "The remaining notes are on the crystal's structure and ground state.", "In r²SCAN+rVV10, a gap as narrow as this crystal's is often half the real one, or less."], "on_the_method": {"known_error": "It leaves out defects, dopants, polarons and two-phonon scattering, and our tests, in which ten mobilities came out 0.7 to 3.2 times those measured, had no run that failed a check, as this one did."}}, "run_times": {"this_property": ["ABINIT, PBEsol search for band valleys with its ground state (8 atoms): 2.7 min on 32 vCPUs (Intel Xeon)."]}}